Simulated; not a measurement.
{"formula": "YNbO4", "space_group": "C2/c", "property": "elastic stiffness", "method": {"name": "r²SCAN, from the stresses under strains of about 1% with the atoms relaxed, at 0 K", "program": "dft", "known_error": "In our tests of r²SCAN on semiconductors and insulators without moments, the bulk modulus was typically 6% from the measured one (167 crystals), and the shear modulus 4%, mostly too high (57)."}, "notes": ["The constants are the independent ones, in Voigt's notation, with x along a and y in the plane of a and b.", "The first three moduli are a polycrystal's, as Hill's means of Reuss's and Voigt's bounds, and they give the sound speeds and the Debye temperature. The hydrostatic bulk modulus is a single crystal's, in the limit of zero pressure. The minimum conductivity is Cahill's estimate of what vibrations alone would carry in the same solid fully disordered, at high temperature, and isn't the crystal's.", "An elastically stable crystal can still have unstable vibrations.", "The remaining notes are on the crystal's structure and ground state.", "In a wide-gap oxide of Ti, V, Nb, Ta, Mo or W, the gap in r²SCAN is typically 0 to 15% below the measured edge of absorption, by our tests."], "values": {"bulk_modulus_GPa": 150, "shear_modulus_GPa": 63.1, "young_modulus_GPa": 166, "poisson_ratio": 0.32, "elastically_stable": true, "elastic_constants_GPa": {"C11": 234, "C12": 75.6, "C13": 153, "C22": 232, "C23": 89.2, "C33": 278, "C44": 56.3, "C55": 84.2, "C66": 54.9, "C15": 27.5, "C25": -2.3, "C35": -24.9, "C46": -0.4}, "density_g_per_cm3": 5.53, "hydrostatic_bulk_modulus_GPa": 148, "bulk_modulus_bounds_GPa": [148, 153], "shear_modulus_bounds_GPa": [58.8, 67.4], "universal_anisotropy_index": 0.77, "bulk_over_shear_modulus": 2.38, "young_moduli_along_x_y_z_GPa": [126, 198, 149], "linear_compressibilities_along_x_y_z_per_TPa": [2.58, 3.02, 1.17], "longitudinal_sound_speed_km_per_s": 6.52, "transverse_sound_speed_km_per_s": 3.38, "mean_sound_speed_km_per_s": 3.78, "debye_temperature_K": 488, "minimum_lattice_thermal_conductivity_W_per_m_K": 1.4}, "measured": ["Measured: density 5.57 g/cm³ (β-fergusonite, calculated from cell).", "Measured: density 5.52 g/cm³."], "structure": {"cell": {"a": 7.084, "b": 10.985, "c": 5.093, "beta": 131.81}, "sites": [["Y", "4e", 0, 0.1285, 0.25], ["Nb", "4e", 0, 0.6081, 0.25], ["O", "8f", 0.1604, 0.2896, 0.6617], ["O", "8f", 0.2469, 0.4675, 0.2017]], "relaxed_in": "r²SCAN", "starting_structure": "a measured one from the Crystallography Open Database"}, "ground_state": {"method": "r²SCAN", "program": "dft", "energy_above_hull_meV_per_atom": 0, "magnetic_order": "none"}, "run_times": {"this_property": ["r²SCAN relaxation in a fixed cell for the elastic constants, 9 runs (12 atoms, 128 k-points): from 15 s (4 steps) to 31 s (7 steps) on 16 vCPUs (AMD EPYC), summing to 3.2 min."]}}